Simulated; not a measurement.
{"material": "amorphous Si₆₄Al₂₇Ti₉ oxide", "nominal_atomic_percent": {"Al": 9.42, "O": 65.1, "Si": 22.34, "Ti": 3.14}, "how_its_cells_were_made": "The learned potential PET-MAD-S 1.6 cooled 6 melts of about 102 atoms (starting temperature 4100 to 4400 K) at 90 to 97 K/ps, with its pressure corrected to DFT's, to 45% of their starting temperature, and then to 300 K in a few ps. VASP, in r²SCAN+rVV10 without spin, then relaxed each glass's atoms and volume at 0 K. Springs kept the hot anions from pairing. So fast a quench leaves more disorder than a real glass has, and the composition may really crystallise or unmix.", "cell": "Number 1 of 6. One cell's values scatter about the glass's.", "atoms_in_the_cell": {"Al": 10, "O": 67, "Si": 23, "Ti": 3}, "structure": {"method": "A learned potential's quench, last relaxed in r²SCAN+rVV10 by our DFT code.", "cubic_cell_side_angstrom": 11.29, "positions_angstrom": {"Al": [[9.85, 6.14, 3.82], [2.39, 8.89, 2.14], [7.64, 1.91, 6.19], [7.43, 2.93, 1.08], [1.51, 6.24, 2.54], [2.8, 2.74, 9.12], [4.83, 2.69, 2.31], [10.43, 1.38, 2.1], [1.94, 5.74, 8.12], [4.37, 7.61, 3.45]], "O": [[11.24, 4.48, 0.33], [3.05, 6.68, 7.23], [9.7, 7.91, 0.62], [2.76, 3.85, 0.77], [2.69, 1.22, 8.33], [9.88, 9.1, 2.94], [8.22, 10.14, 10.83], [4.17, 3.41, 9.87], [1.52, 4.55, 2.89], [6.97, 8.32, 1.5], [5.09, 6.99, 8.93], [5.45, 3.64, 0.91], [9.9, 4.4, 3.97], [10.02, 2.76, 10.09], [5.53, 6.33, 3.55], [1.92, 3.79, 5.26], [3.24, 8.15, 10.33], [8.42, 4.21, 0.36], [1.41, 2.68, 10.29], [0.5, 8.07, 7.13], [5.66, 8.89, 10.84], [10.58, 0.33, 3.43], [3.78, 0.39, 4.41], [2.36, 10.56, 2.56], [3.96, 3.57, 3.52], [5.35, 7.87, 6.53], [9.49, 6.99, 7.73], [7.32, 4.21, 3.1], [2.19, 3.94, 7.93], [9.08, 2.53, 2.26], [7.57, 5.27, 8.07], [0.79, 8.88, 1.45], [6.43, 1.88, 2.35], [2.57, 7.46, 3.37], [7.21, 5.3, 5.42], [1.33, 10.58, 7.09], [8.24, 6.62, 3.43], [8.82, 10.28, 5.02], [8.15, 0.56, 7.04], [4.7, 9.13, 4.18], [0.29, 0.44, 9.18], [4.95, 9.52, 8.52], [7.62, 1.52, 0.0], [1.87, 1.9, 3.49], [4.21, 5.79, 11.16], [6.32, 11.24, 4.06], [0.5, 2.12, 1.15], [5.25, 10.59, 6.27], [9.71, 5.33, 9.66], [10.46, 6.78, 5.28], [10.01, 9.98, 7.29], [5.62, 10.63, 1.59], [1.91, 5.91, 9.8], [8.43, 2.36, 4.78], [0.37, 5.48, 7.24], [4.21, 8.41, 1.75], [5.16, 5.22, 7.0], [3.82, 1.36, 1.91], [7.89, 7.26, 9.85], [0.51, 1.91, 7.01], [2.05, 6.72, 0.98], [8.09, 11.17, 2.0], [10.04, 0.51, 0.53], [11.06, 6.76, 2.62], [0.07, 9.68, 5.02], [7.39, 9.37, 7.16], [6.69, 3.11, 6.88]], "Si": [[4.64, 6.68, 7.39], [9.79, 4.24, 10.83], [10.15, 10.22, 4.07], [0.16, 9.58, 6.63], [4.21, 4.19, 11.26], [10.7, 8.23, 1.86], [2.91, 0.68, 3.04], [1.22, 3.46, 0.48], [2.82, 6.65, 10.89], [1.26, 0.69, 7.87], [5.58, 9.08, 1.16], [4.71, 8.39, 9.65], [6.68, 4.71, 6.83], [6.99, 5.71, 3.85], [8.7, 3.4, 3.61], [4.94, 10.61, 4.7], [10.78, 6.83, 6.8], [8.58, 10.36, 6.63], [5.77, 9.33, 7.13], [6.6, 0.25, 2.51], [2.37, 3.44, 3.72], [8.4, 0.19, 0.4], [8.61, 6.22, 8.85]], "Ti": [[11.13, 1.47, 10.54], [0.92, 3.62, 6.66], [8.07, 8.36, 0.0]]}}, "density": {"method": "The volume that VASP's r²SCAN+rVV10 gave after the learned potential's quench.", "known_error": "It was 4% from the measured density (root mean square) in 45 oxide glasses and dense films.", "g_per_cm3": 2.46}, "thermal_conductivity": {"method": "Calculated by the harmonic theory of Allen and Feldman, in r²SCAN+rVV10 without spin, by our plane-wave PAW DFT code. That relaxed the cell's atoms again at its volume, to 0.003 eV/Å, and found its force constants by perturbation theory, at 500 eV and Γ. They were interpolated to 4×4×4 wavevectors, with the long-ranged forces of the Born charges. A mode's diffusivity sums its couplings to the others by the heat flux, and we gave that sum's delta function a Gaussian's standard deviation of 1.5 meV, which is four spacings of the lower half of the modes. The modes have Bose–Einstein statistics, and the structure is frozen at every temperature. Anharmonicity, the long free paths of sound waves, any electrons' heat and a film's interfaces are left out.", "known_error": "It usually reads low, and it failed its check on films. For about 55 bulk oxide glasses at room temperature, it gave a median 0.8 of the measured value, and 0.65 to 1.1 for eight in ten. About a quarter of those were measured as diffusivities, which we multiplied by our own heat capacities. For 19 oxide and nitride films the median was 0.8 too, but that range was 0.5 to 1.6, and it predicted the changes between one laboratory's films no better than assuming none. In–Zn and In–Ga–Zn oxides read 0.45 to 0.75, and no oxide of Hf or Zr could be checked. Other temperatures are nearly unchecked, and the cold values can be much lower still, as Si₃N₄'s was at 100 K.", "cautions": ["Some of these results are doubtful; see the notes after them."], "at_300_k_w_per_m_k": 0.818, "along_x_y_and_z_at_300_k_w_per_m_k": [0.689, 0.936, 0.83], "by_temperature_w_per_m_k": {"100 K": 0.409, "150 K": 0.562, "200 K": 0.672, "250 K": 0.755, "300 K": 0.818, "400 K": 0.908, "500 K": 0.964, "600 K": 1.0}, "notes_on_the_results": {"cautions": ["In this cell, some interpolated modes away from Γ are imaginary, and are left out."]}}, "dielectric_response": {"method": "Perturbation theory in r²SCAN+rVV10 by our DFT code, on a shifted 2×2×2 mesh, with the ions' part from the harmonic modes at Γ. One soft mode can dominate that part in a cell.", "known_error": "These weren't themselves checked against measurements. In 356 oxide cells both constants were a median 2% above those of a method in VASP, whose static constant erred by about 25% against measured oxides. That one was 1.6 to 1.8 times too high for five of nine films with much La or Zr, and only 0.4 to 0.6 of the four highest measured constants, those of Nb₂O₅, SrTa₂O₆, LaLuO₃ and a bismuth borate.", "electronic_dielectric_constant": 2.41, "static_dielectric_constant": 5.71, "mean_born_charges_e": {"Al": 2.71, "O": -1.67, "Si": 3.21, "Ti": 3.56}}, "run_times": ["r²SCAN+rVV10 relaxation, perturbation theory with a field and Allen–Feldman sums in our DFT code (103 atoms): 441 s on 16 vCPUs (AMD EPYC)."]}